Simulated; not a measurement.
{"conductor": "Rh (fcc)", "grain_boundary": "asymmetric 52.2° boundary (3 -4 0)/(2 -11 10) (Σ75)", "guest": "S", "series": ["3.69 guests per nm² at the asymmetric 52.2° boundary (3 -4 0)/(2 -11 10) (Σ75) of Rh (fcc)"], "method_of_the_energies": "Plane-wave PAW DFT in our DFT code, at 0 K, without vibrations or spin–orbit coupling. The periodic cell has 242 atoms, and two boundaries about 16 Å apart, which an inversion makes alike. r²SCAN relaxed its atoms (to 0.015 eV/Å, on a coarser mesh, and without the program's test for saddles) and its third vector. The energies are single points on a mesh of 20 k-points in the whole zone, in a single layer along the normal, with a Gaussian smearing of 0.15 eV extrapolated to none, and with the search for lower electronic states on. Those in PBEsol and RPBE are on r²SCAN's structures, scaled evenly to each method's own bulk volume. The plane waves fade out smoothly around 540 eV in r²SCAN, 510 eV in PBEsol and 510 eV in RPBE. The segregation energy is the mean cost of moving a guest to the boundary from the perfect crystal, so a negative one favours the boundary. In the perfect crystal the guest has the lowest of 3 forms that r²SCAN relaxed, in holes that a learned potential proposed or in an atom's place. That cell is fixed, and has 144 sites and 72 k-points. Any of the host's atoms that are gained or lost count at the bulk's energy. The clean boundary has the same cutoffs and k-points.", "method_of_the_resistance": "Landauer transmission at zero bias between two semi-infinite perfect crystals, from plane-wave PAW DFT in our DFT code, in r²SCAN, PBEsol and LAK (the meta-GGA of Lebeda, Aschebrock and Kümmel), all on one structure. The junction's potential comes from a slab of 356 atoms, with about 15 Å or more of each crystal, k-points that span 38 Å or more, a Gaussian smearing of 0.1 eV and no search for lower electronic states. Each crystal's potential comes from a bulk run of its own. The plane waves fade out smoothly around 540 eV in r²SCAN, 510 eV in PBEsol and 570 eV in LAK. The conductance per area, G, is averaged over the electrons' energies at 300 K, with the atoms at rest, and is summed over 52 inequivalent k-points in r²SCAN, on a fixed mesh of 10×10. With G₁ and G₂ the perfect crystals' ballistic conductances, the specific resistance is 1/G − (1/G₁ + 1/G₂)/2, a formula that takes the arriving electrons' directions to be randomised. 1 fΩ m² is 10⁻¹⁵ Ω m². The junction is one boundary of the periodic cell, cut midway to the next on each side, and not relaxed again. The program's second, refined self-consistent run was left out.", "structure_found_by": "The clean boundary is the lowest that r²SCAN relaxed after a search on learned potentials. Each of its repeats was given 4 guests. 2 independent searches, and one more from their best, made 3,247 trials on the learned NEP89 and PET-MAD-XS, many with annealing, that varied the guests' places and the host's atoms. The learned PET-MAD ranked the best, and another learned potential annealed the lowest again. r²SCAN relaxed 9 candidates, and this is the lowest that ended soundly, as the relaxation's mesh ranked them. No larger repeat was tried, and the search kept the boundary to a layer about 10 Å thick. The host could rebuild, so the added resistance includes any change of the host's own form, and the segregation energy any gain that the clean boundary's search had missed.", "tests": "For three lone O and C atoms at such boundaries in Ru and Cu, finer meshes at the boundary changed the segregation energy by at most 0.025 eV (2.5%). A finer sum over k-points, with 15 Å of each crystal in place of 11, changed the added resistance by at most 3% of itself. Thicker grains weren't tested with a guest. Without one, grains about 1.7 times as thick changed the resistance by 7% in MoSi2, by 4% in Cu and by under 2% in seven other conductors. On 15 ordered grain boundaries in 11 conductors, 25 Å of each crystal in the slab changed the resistance by at most 0.5%. As a second code, SIESTA with TBtrans repeated 21 of our smaller general boundaries and faults in PBEsol, on the same structures and by the same formula. Of those, 9 had guests, and all were drawn at random. Our DFT code's whole resistance differed from SIESTA's by a median 0.9%, and by at most 19%.", "lab_check": "We found no usable measurement of what a known amount of an impurity adds to a boundary's resistance. On elemental metals' clean boundaries this method missed its lab check, as in earlier studies, since real polycrystals resisted up to several times as much. These energies haven't been compared with measurements.", "geometry": {"chosen": "At random, from the boundaries with unlike planes on the two sides that fit a small periodic cell, are turned by over 15° and lie over 10° from a symmetric one, leaving out those near Σ3 to Σ11. It stands for a general boundary, but isn't a draw from a real film's.", "lower grain": {"plane": "(3 -4 0)", "along_x": "[4 3 1]"}, "upper grain": {"plane": "(2 -11 10)", "along_x": "[5 0 -1]"}, "disorientation_deg": 52.2, "that_smallest_equivalent_rotation's_axis_from_the_boundary's_normal_deg": 90, "sigma": 75, "largest_strain_of_either_grain_in_the_plane_percent": 0.0, "r²SCAN_lattice_constants_A": [3.801, 3.801, 3.801]}, "guests_per_nm2": 3.69, "segregation_energy_eV": {"r²SCAN": -2.31, "PBEsol": -2.33, "RPBE": -2.06}, "resistance": {"r²SCAN": {"specific_resistance_fOhm_m2": 0.531, "conductance_per_fOhm_m2": 1.041, "perfect_crystal's_ballistic_conductance_per_fOhm_m2": {"lower grain": 2.34, "upper grain": 2.32}, "percent_of_channels_reflected": {"lower grain": 55.5, "upper grain": 55.1}, "percent_that_must_reflect_for_want_of_a_channel_at_the_same_wavevector_of_this_cell": {"lower grain": 3.0, "upper grain": 2.0}, "change_in_the_resistance_on_every_other_k_point_percent": 0.5}, "PBEsol": {"specific_resistance_fOhm_m2": 0.534, "conductance_per_fOhm_m2": 1.035, "perfect_crystal's_ballistic_conductance_per_fOhm_m2": {"lower grain": 2.33, "upper grain": 2.3}, "percent_of_channels_reflected": {"lower grain": 55.5, "upper grain": 55.0}, "percent_that_must_reflect_for_want_of_a_channel_at_the_same_wavevector_of_this_cell": {"lower grain": 3.0, "upper grain": 2.0}, "change_in_the_resistance_on_every_other_k_point_percent": 0.5}, "LAK": {"specific_resistance_fOhm_m2": 0.527, "conductance_per_fOhm_m2": 1.049, "perfect_crystal's_ballistic_conductance_per_fOhm_m2": {"lower grain": 2.35, "upper grain": 2.33}, "percent_of_channels_reflected": {"lower grain": 55.4, "upper grain": 55.0}, "percent_that_must_reflect_for_want_of_a_channel_at_the_same_wavevector_of_this_cell": {"lower grain": 3.0, "upper grain": 2.0}, "change_in_the_resistance_on_every_other_k_point_percent": 0.3}}, "its_range_across_methods_as_percent_of_their_mean": 1.4, "resistivity_that_one_such_boundary_across_a_line_every_10_nm_would_add_uOhm_cm": {"r²SCAN": 5.31, "PBEsol": 5.34, "LAK": 5.27}, "the_clean_boundary": {"r²SCAN_energy_J_m2": 1.53, "specific_resistance_fOhm_m2": {"r²SCAN": 0.414, "PBEsol": 0.423, "LAK": 0.403}}, "added_resistance": {"fOhm_m2": {"r²SCAN": 0.117, "PBEsol": 0.111, "LAK": 0.124}, "as_percent_of_the_clean": {"r²SCAN": 28.4, "PBEsol": 26.2, "LAK": 30.8}, "agreement": "Every method has the resistance rise.", "fOhm_m2_on_every_other_k_point": {"r²SCAN": 0.119, "PBEsol": 0.111, "LAK": 0.125}}, "the_boundary": {"about": "In r²SCAN, against the perfect crystal with as many atoms. An atom is disturbed if its dozen or so nearest neighbours lie, as a root mean square, over 0.27 Å from their places on either side. Those counts, the distances and the holes are of the host's atoms alone. A guest's neighbours reach to 1.25 times its shortest bond to another element, allowing for the atoms' sizes.", "guests": [{"height_over_the_boundary's_plane_A": -0.1, "neighbours_A": [["Rh", 2.21], ["Rh", 2.21], ["Rh", 2.25], ["Rh", 2.35], ["Rh", 2.35]], "Voronoi_volume_A3": 12.9, "Bader_charge_e": -0.31}, {"height_over_the_boundary's_plane_A": -0.4, "neighbours_A": [["Rh", 2.25], ["Rh", 2.25], ["Rh", 2.27], ["Rh", 2.27], ["Rh", 2.36], ["Rh", 2.78], ["Rh", 2.79]], "Voronoi_volume_A3": 12.6, "Bader_charge_e": -0.33}, {"height_over_the_boundary's_plane_A": 1.2, "neighbours_A": [["Rh", 2.2], ["Rh", 2.21], ["Rh", 2.21], ["Rh", 2.25], ["Rh", 2.33]], "Voronoi_volume_A3": 13.1, "Bader_charge_e": -0.29}, {"height_over_the_boundary's_plane_A": -0.9, "neighbours_A": [["Rh", 2.23], ["Rh", 2.31], ["Rh", 2.31], ["Rh", 2.31], ["Rh", 2.37], ["Rh", 2.64], ["Rh", 2.76]], "Voronoi_volume_A3": 13.2, "Bader_charge_e": -0.35}], "the_guest_in_the_bulk": {"sort": "in an atom's place", "neighbours_A": [["Rh", 2.33], ["Rh", 2.34], ["Rh", 2.34], ["Rh", 2.34], ["Rh", 2.76], ["Rh", 2.76], ["Rh", 2.78], ["Rh", 2.78]], "Voronoi_volume_A3": 13.7, "Bader_charge_e": -0.33}, "with_the_guests": {"repeat's_area_A2": 108.3, "excess_volume_A3_per_A2": 0.73, "disturbed_atoms_per_nm2": 37.8, "thickness_of_their_layer_A": 8.0, "change_in_pairs_within_3.24_A_per_nm2": {"Rh–Rh": -29.5}, "shortest_distances_A": {"Rh–Rh": {"here": 2.46, "in_the_bulk": 2.69}}, "roomiest_hole's_distance_to_its_atoms_A": {"here": 2.32, "in_the_bulk": 1.9}}, "clean": {"repeat's_area_A2": 108.3, "excess_volume_A3_per_A2": 0.29, "disturbed_atoms_per_nm2": 36.0, "thickness_of_their_layer_A": 7.5, "change_in_pairs_within_3.24_A_per_nm2": {"Rh–Rh": -22.2}, "shortest_distances_A": {"Rh–Rh": {"here": 2.46, "in_the_bulk": 2.69}}, "roomiest_hole's_distance_to_its_atoms_A": {"here": 2.19, "in_the_bulk": 1.9}}}, "structure": {"repeat_in_the_plane_A": [[9.6897, 0.0, 0.0], [2.2361, 11.1804, 0.0]], "lower_crystal": {"fills_the_heights_below_A": 0.0, "vectors_A": [[0.7454, 3.7268, 0.0], [-8.9443, 3.7268, 0.0], [-2.6088, 0.5218, 0.3801]], "atoms_A": [["Rh", 8.385, 10.92, -0.19]]}, "atoms_between_A": [["Rh", 3.538, 0.258, 0.174], ["Rh", 5.033, 7.712, 0.181], ["Rh", 4.28, 3.993, 0.188], ["Rh", 2.423, 8.236, 0.569], ["Rh", 1.676, 4.517, 0.573], ["Rh", 0.927, 0.782, 0.577], ["Rh", 8.756, 5.034, 0.935], ["Rh", 9.508, 8.759, 0.94], ["Rh", 8.01, 1.299, 0.963], ["Rh", 6.144, 5.561, 1.32], ["Rh", 5.396, 1.827, 1.322], ["Rh", 6.892, 9.277, 1.328], ["Rh", 2.786, 2.347, 1.701], ["Rh", 4.281, 9.8, 1.702], ["Rh", 3.538, 6.08, 1.728], ["Rh", 9.866, 2.868, 2.074], ["Rh", 10.621, 6.603, 2.077], ["Rh", 11.368, 10.32, 2.094], ["Rh", 8.008, 7.136, 2.457], ["Rh", 7.257, 3.391, 2.47], ["Rh", 8.758, 10.838, 2.477], ["Rh", 4.648, 3.916, 2.832], ["Rh", 3.903, 0.174, 2.838], ["Rh", 5.4, 7.652, 2.84], ["Rh", 1.289, 0.689, 3.226], ["Rh", 2.041, 4.441, 3.227], ["Rh", 2.8, 8.18, 3.236], ["Rh", 9.13, 4.967, 3.56], ["Rh", 9.884, 8.679, 3.619], ["Rh", 8.375, 1.21, 3.644], ["Rh", 6.516, 5.496, 3.94], ["Rh", 5.761, 1.739, 3.971], ["Rh", 7.27, 9.208, 3.987], ["Rh", 3.167, 2.252, 4.335], ["Rh", 4.66, 9.73, 4.389], ["Rh", 3.915, 6.03, 4.389], ["Rh", 10.218, 2.778, 4.711], ["Rh", 1.32, 6.561, 4.724], ["Rh", 2.045, 10.239, 4.807], ["Rh", 8.38, 7.091, 5.11], ["Rh", 9.146, 10.743, 5.138], ["Rh", 7.653, 3.294, 5.143], ["Rh", 5.036, 3.859, 5.466], ["Rh", 4.255, 0.078, 5.47], ["Rh", 5.777, 7.602, 5.533], ["Rh", 2.414, 4.289, 5.847], ["Rh", 3.177, 8.108, 5.935], ["Rh", 1.677, 0.679, 5.977], ["Rh", 9.501, 4.941, 6.117], ["Rh", 8.704, 1.105, 6.346], ["Rh", 10.256, 8.592, 6.429], ["Rh", 6.917, 5.461, 6.489], ["Rh", 6.089, 1.613, 6.639], ["Rh", 7.673, 9.13, 6.754], ["Rh", 4.312, 5.979, 7.046], ["Rh", 5.039, 9.732, 7.122], ["S", 1.706, 2.547, 7.194], ["Rh", 1.719, 6.358, 7.308], ["Rh", 2.383, 10.192, 7.444], ["S", 5.377, 3.476, 7.68], ["Rh", 8.758, 6.81, 7.723], ["Rh", 9.259, 3.186, 7.816], ["S", 7.893, 10.996, 7.925], ["Rh", 3.636, 1.007, 8.12], ["Rh", 3.253, 3.92, 8.349], ["Rh", 6.329, 7.224, 8.486], ["Rh", 3.39, 7.942, 8.682], ["Rh", 7.039, 4.48, 8.81], ["Rh", 9.94, 10.326, 8.863], ["Rh", 7.43, 1.781, 8.928], ["S", 5.259, 8.992, 9.232], ["Rh", 10.469, 7.758, 9.253], ["Rh", 0.993, 5.005, 9.319], ["Rh", 1.423, 2.324, 9.471], ["Rh", 3.924, 10.89, 9.483], ["Rh", 4.689, 5.627, 9.797], ["Rh", 5.13, 2.893, 9.954], ["Rh", 5.485, 0.255, 10.089], ["Rh", 8.133, 8.717, 10.103], ["Rh", 8.484, 6.133, 10.299], ["Rh", 8.844, 3.449, 10.427], ["Rh", 9.214, 0.758, 10.515], ["Rh", 2.158, 9.339, 10.716], ["Rh", 2.524, 6.672, 10.828], ["Rh", 2.89, 4.011, 10.962], ["Rh", 3.269, 1.34, 11.059], ["Rh", 5.887, 9.839, 11.174], ["Rh", 6.24, 7.202, 11.278], ["Rh", 6.625, 4.574, 11.448], ["Rh", 7.002, 1.888, 11.582], ["Rh", 9.58, 10.396, 11.672], ["Rh", 9.977, 7.765, 11.853], ["Rh", 10.331, 5.099, 11.94], ["Rh", 1.021, 2.417, 12.085], ["Rh", 3.635, 10.962, 12.186], ["Rh", 4.01, 8.307, 12.346], ["Rh", 4.372, 5.653, 12.44], ["Rh", 4.75, 2.989, 12.595], ["Rh", 5.137, 0.325, 12.733], ["Rh", 7.725, 8.852, 12.817], ["Rh", 8.096, 6.196, 12.969], ["Rh", 8.473, 3.527, 13.082], ["Rh", 8.849, 0.86, 13.205], ["Rh", 11.465, 9.401, 13.347], ["Rh", 2.13, 6.747, 13.477], ["Rh", 2.504, 4.079, 13.597], ["Rh", 2.896, 1.416, 13.718], ["Rh", 5.502, 9.944, 13.85], ["Rh", 5.867, 7.289, 13.948], ["Rh", 6.239, 4.63, 14.109], ["Rh", 6.617, 1.97, 14.228], ["Rh", 9.225, 10.486, 14.346], ["Rh", 9.592, 7.836, 14.492], ["Rh", 9.957, 5.173, 14.59], ["Rh", 0.65, 2.514, 14.741], ["Rh", 3.276, 11.033, 14.853], ["Rh", 3.639, 8.38, 14.993], ["Rh", 4.005, 5.718, 15.107], ["Rh", 4.378, 3.065, 15.253], ["Rh", 4.755, 0.404, 15.377], ["Rh", 7.365, 8.92, 15.476]], "upper_crystal": {"fills_the_heights_above_A": 15.554, "vectors_A": [[9.6897, 0.0, 0.0], [2.2361, 11.1804, 0.0], [0.3727, -2.6585, 0.1267]], "atoms_A": [["Rh", 7.736, 6.264, 15.617]]}}, "run_times": ["search for the boundary's low forms, on the learned potentials NEP89, PET-MAD-XS and PET-MAD, 3 runs: 3,967 to 3,995 s each on 32 vCPUs (AMD EPYC).", "anneals by molecular dynamics, and relaxations with a learned potential, and not DFT (242 atoms): 724 s on one shared H100.", "r²SCAN relaxation of a form of the boundary, in our DFT code, 9 runs (242 to 244 atoms): 18 to 27 s each on one H100.", "r²SCAN single points of the grains' perfect crystals, in our DFT code, 2 runs (1 atoms): 9 to 11 s each on one H200.", "r²SCAN relaxation of the clean boundary, in our DFT code (234 atoms): 13 s on one H200.", "relaxations of the guest in the perfect crystal's holes, on the learned potential PET-MAD (145 atoms): 85 s on 32 vCPUs (AMD EPYC).", "r²SCAN relaxation of the guest in the perfect crystal, in our DFT code, 3 runs (144 to 145 atoms): 169 to 703 s each on 16 vCPUs (AMD EPYC, Intel Xeon).", "r²SCAN single point of the perfect supercell, in our DFT code, 2 runs (144 atoms): 12 to 71 s each on one H200.", "r²SCAN single point of the guest in the perfect crystal, in our DFT code (144 atoms): 113 s on one H100.", "PBEsol relaxation of the bulk, in our DFT code (1 atoms): 6 s on 16 vCPUs (AMD EPYC).", "PBEsol single point of the guest in the perfect crystal, in our DFT code (144 atoms): 62 s on one H100.", "PBEsol single point of the perfect supercell, in our DFT code (144 atoms): 40 s on one H200.", "RPBE relaxation of the bulk, in our DFT code (1 atoms): 6 s on 16 vCPUs (AMD EPYC).", "RPBE single point of the guest in the perfect crystal, in our DFT code (144 atoms): 74 s on one H100.", "RPBE single point of the perfect supercell, in our DFT code (144 atoms): 49 s on one H200.", "r²SCAN single point of the bicrystal with its guests, in our DFT code (242 atoms): 117 s on one H100.", "PBEsol single point of the bicrystal with its guests, in our DFT code (242 atoms): 52 s on one H100.", "PBEsol single points of the grains' perfect crystals, in our DFT code (1 atoms): 9 s on one H200.", "RPBE single point of the bicrystal with its guests, in our DFT code (242 atoms): 57 s on one H100.", "RPBE single points of the grains' perfect crystals, in our DFT code (1 atoms): 26 s on one H200.", "r²SCAN single point of the bicrystal, in our DFT code (234 atoms): 86 s on one H200.", "PBEsol single point of the bicrystal, in our DFT code (234 atoms): 45 s on one H200.", "RPBE single point of the bicrystal, in our DFT code (234 atoms): 47 s on one H200.", "r²SCAN transmission in our DFT code (356 atoms): 382 s on one H100.", "PBEsol transmission in our DFT code (356 atoms): 335 s on one H100.", "LAK transmission in our DFT code (356 atoms): 455 s on one H100.", "r²SCAN transmission in our DFT code (352 atoms): 348 s on one H200.", "PBEsol transmission in our DFT code (352 atoms): 301 s on one H200.", "LAK transmission in our DFT code (352 atoms): 393 s on one H200.", "r²SCAN relaxation of the boundary with its guests taken out again, in our DFT code (234 atoms): 449 s on 32 vCPUs (AMD EPYC)."]}